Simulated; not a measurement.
{"formula": "SrSn5Te6", "space_group": "C2/m", "property": "effective masses", "method": {"name": "r²SCAN+rVV10 without spin–orbit coupling or phonons, as the bare bands' conductivity masses, averaged over each edge's carriers at 300 K", "program": "The DFT code and BoltzTraP2 26.3.1", "known_error": "In our tests against HSE06 with spin–orbit coupling, r²SCAN's mean masses were 8% off for the electrons of 12 semiconductors and 13% off for the holes of nine, which were mostly too light."}, "notes": ["A carrier's mass is the harmonic mean over directions.", "The distance to the next band is the least at one k-point, among the states within 0.1 eV of the edge.", "Spin–orbit coupling on its heavy atoms can change the masses markedly.", "Coordinates of k are in the reciprocal axes of the conventional cell.", "The remaining notes are on the crystal's structure and ground state.", "Without spin–orbit coupling, a narrow gap in r²SCAN+rVV10 of a compound of Sb, Te, Hg or Tl can be too wide as well as too narrow.", "With spin–orbit coupling a gap in r²SCAN+rVV10 is usually too narrow, so it needn't be nearer the real one than the gap without."], "structure": {"cell": {"a": 7.846, "b": 13.583, "c": 7.837, "beta": 109.47}, "sites": [["Sr", "2a", 0, 0, 0], ["Sn", "2d", 0, 0.5, 0.5], ["Sn", "4g", 0, 0.3327, 0], ["Sn", "4h", 0, 0.1638, 0.5], ["Te", "4i", 0.2581, 0, 0.7485], ["Te", "8j", 0.2443, 0.3292, 0.745]], "relaxed_in": "r²SCAN+rVV10", "starting_structure": "a calculated one from the Alexandria database"}, "values": {"electron_mass_mₑ": 0.19, "electron_masses_by_direction_mₑ": {"at 8° from [10−1]": 0.12, "across that direction": 0.25}, "electron_density_of_states_mass_mₑ": 0.21, "effective_density_of_conduction_states_at_300_K_per_cm3": 2.5e+18, "conduction_bottom_at": "zone-boundary point k = (0, 1, 0)", "distance_to_the_next_conduction_band_eV": 0.17, "hole_mass_mₑ": 0.12, "hole_masses_by_direction_mₑ": {"at 3° from the normal to the ab plane": 0.081, "along b": 0.13, "at 3° from a": 0.21}, "hole_density_of_states_mass_mₑ": 0.12, "effective_density_of_valence_states_at_300_K_per_cm3": 1.1e+18, "valence_top_at": "zone-boundary point k = (0, 1, 0)", "distance_to_the_next_valence_band_eV": 0.17}, "ground_state": {"method": "r²SCAN+rVV10", "program": "dft", "energy_above_hull_meV_per_atom": 29, "magnetic_order": "none"}, "run_times": {"this_property": ["r²SCAN+rVV10 single point with band energies, 6 runs (12 atoms, 4×4×4 k-mesh): from 10 s (bands at 46 k-points) to 28 s (bands at 320 k-points) on 16 vCPUs (AMD EPYC), summing to 2.0 min.", "BoltzTraP2, band interpolation and Boltzmann transport (12 atoms, 7 bands, 806 irreducible k-points): 30 s on 4 vCPUs (AMD EPYC).", "Together these used 35 vCPU-minutes."]}}